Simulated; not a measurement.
{"formula": "Gd3SbO3", "space_group": "C2/m", "property": "electric field gradients and quadrupole couplings", "method": {"name": "r²SCAN", "program": "dft", "known_error": "In our tests on 74 crystals, none a known magnet or with a U, 83 quadrupole couplings lay typically 10% from the measured ones, but small ones can be far off, and in four salts with nearly degenerate d orbitals Fe's Mössbauer splittings were mostly 1.6 to 3 times too large."}, "notes": ["The gradients are for atoms at rest. Vzz is the tensor's principal value of largest size. A coupling is the size of eQVzz/h, for the isotope's tabulated quadrupole moment Q (Stone, IAEA, INDC(NDS)-0833, 2021). A site's number counts its element's sites in the structure's order.", "Spin–orbit coupling is left out, which can move the gradients at and beside Gd and Sb. In our tests it moved some heavy elements' by next to nothing, and Bi's in Bi₂Se₃ by over half.", "The gradient at Gd1, Gd2 and Gd3 is less sure than the known error says: in our tests on three metals, Gd's was 0.4 to 1.6 times the measured one.", "The gradients are those of the magnetic state, whose order, uneven filling of the orbitals or slight distortion can give a site a gradient or an asymmetry that the structure's symmetry forbids. Where it makes a site's atoms differ, the largest is given. An NQR line leaves out the hyperfine field of that order, which would split it.", "The remaining notes are on the crystal's structure and ground state.", "r²SCAN can choose the wrong magnetic order, or give one to a crystal that really has none."], "caution": "Some of these results are doubtful; see the notes after them.", "values": {"sites": {"Gd1": {"Vzz_1e21_V_per_m2": 17.0, "asymmetry": 0.62, "isotope": "155Gd", "quadrupole_coupling_size_MHz": 522, "highest_NQR_line_MHz": 277}, "Gd2": {"Vzz_1e21_V_per_m2": 20.8, "asymmetry": 0.05, "isotope": "155Gd", "quadrupole_coupling_size_MHz": 638, "highest_NQR_line_MHz": 319}, "Gd3": {"Vzz_1e21_V_per_m2": 27.1, "asymmetry": 0.53, "isotope": "155Gd", "quadrupole_coupling_size_MHz": 832, "highest_NQR_line_MHz": 435}, "Sb": {"Vzz_1e21_V_per_m2": 3.22, "asymmetry": 0.8, "Vzz_axis": "at 61° to its shortest bond (to Gd)", "isotope": "121Sb", "quadrupole_coupling_size_MHz": 42.3, "highest_NQR_line_MHz": 11.6}, "O1": {"Vzz_1e21_V_per_m2": 2.38, "asymmetry": 0.26, "isotope": "17O", "quadrupole_coupling_size_MHz": 1.47, "highest_NQR_line_MHz": 0.436}, "O2": {"Vzz_1e21_V_per_m2": -1.2, "asymmetry": 0.84, "isotope": "17O", "quadrupole_coupling_size_MHz": 0.743, "highest_NQR_line_MHz": 0.202}, "O3": {"Vzz_1e21_V_per_m2": 1.29, "asymmetry": 0.33, "isotope": "17O", "quadrupole_coupling_size_MHz": 0.796, "highest_NQR_line_MHz": 0.234}}}, "structure": {"cell": {"a": 13.265, "b": 3.913, "c": 11.856, "beta": 118.58}, "sites": [["Gd", "4i", 0.1195, 0, 0.4423], ["Gd", "4i", 0.1286, 0, 0.8995], ["Gd", "4i", 0.3442, 0, 0.7932], ["Sb", "4i", 0.3796, 0, 0.3188], ["O", "4i", 0.0632, 0, 0.1969], ["O", "4i", 0.3105, 0, 0.5903], ["O", "4i", 0.338, 0, 0.9869]], "relaxed_in": "r²SCAN", "starting_structure": "a measured one from the Crystallography Open Database"}, "ground_state": {"method": "r²SCAN", "program": "dft", "energy_above_hull_meV_per_atom": 13, "magnetic_order": "antiferromagnetic"}, "notes_on_the_results": {"notes": ["By Löwdin's projections, Sb's p orbital along the axis of Vzz holds 1.35 electrons, and the two across it 1.35 each on average. These counts move charge from anions to cations, so they compare only between sites with like neighbours, and to about 0.03 electron. In our tests an imbalance of under 0.2 electron followed the gradient poorly.", "Where the asymmetry is near 1, Vzz's sign and axis say little.", "The remaining notes are on the crystal's structure and ground state.", "At its size, the gap in r²SCAN is typically 20 to 40% too narrow, by our tests, and can be under half the real one."]}, "run_times": {"this_property": ["r²SCAN single point with electric field gradients (28 atoms, 80 k-points, spin-polarised): 65 s on 16 vCPUs (AMD EPYC).", "r²SCAN single point (28 atoms, 80 k-points, spin-polarised): 91 s on 16 vCPUs (AMD EPYC).", "Together these used 42 vCPU-minutes."]}}